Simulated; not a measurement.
{"formula": "Rh7Ga", "space_group": "Fm-3m", "property": "Bader charges", "method": {"name": "r²SCAN, with Bader's analysis of the density", "program": "our DFT code", "known_error": "In our tests on over 100 crystals, our DFT code's and VASP's mean charges of an element differed by 0.01 e in the median, and by about 0.3 e at most, in perchlorates, where our DFT code's match a calculation with all the electrons."}, "notes": ["Sites are numbered by element in the order of the structure's list, and are given only where an element's atoms differ by 0.05 e or more.", "A Bader charge is not an oxidation state: in a salt it's usually smaller, and in an alloy it also counts how the atoms share the space.", "Our own script averages the atoms' charges, and gives any maximum of the density on a bond between two like atoms of a non-metal or metalloid to those atoms.", "Electrons between the atoms, as in an electride, count as an atom's unless the density has a maximum there."], "values": {"mean_charges_e": {"Rh": -0.11, "Ga": 0.74}, "charges_of_unlike_sites_e": {"Rh1": -0.03, "Rh2": -0.12}, "mean_basin_volumes_Å3": {"Rh": 14.2, "Ga": 10.6}}, "structure": {"cell": {"a": 7.6}, "sites": [["Rh", "4a", 0, 0, 0], ["Rh", "24d", 0, 0.25, 0.25], ["Ga", "4b", 0.5, 0.5, 0.5]], "relaxed_in": "r²SCAN", "starting_structure": "a calculated one from the Alexandria database"}, "ground_state": {"method": "r²SCAN", "program": "our DFT code", "energy_above_hull_meV_per_atom": 2, "magnetic_order": "none"}, "run_times": {"this_property": ["Our DFT code, r²SCAN single point with Bader charges (8 atoms, 9×9×9 k-mesh): 11 s on 4 vCPUs (AMD EPYC)."]}}